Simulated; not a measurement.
{"series": "Ions by the loss of F from SnMeₙF2, in the gas", "what_changes": "the number of Me ligands, n", "about": "These values are gathered from the members' own records, and the series may have further members that aren't given here. A pair of members is compared in the methods that have both. The methods disagree on it if two put it in opposite orders, each by more than any stated margin, and it's otherwise too close to tell if one is within that margin. Signs are counted likewise. A percentage is null where the mean size is within the margin. Agreement between methods doesn't show that they're right.", "quantities": [{"quantity": "the threshold at 0 K of dissociative attachment, with the electron on what is lost, in eV", "methods_and_checks": ["A threshold is the least energy that an electron has to bring for the parts at rest, with no barrier or resonance calculated, and a negative one means that the step gives out energy. Single points in PySCF, in a triple-zeta basis with diffuse functions (quadruple zeta for CCSD(T)), on ωB97X-D3(BJ) structures, with a shared spin–orbit shift and, unless the value is vertical, zero-point energy. A member may never have been made. Each ion has the lowest form that any start reached. Other isomers weren't searched for, and may lie lower. Thresholds of attachment aren't checked against measurements."], "members": [{"member": "e⁻ + SnF2 → SnF + F⁻", "ωB97M-V": 1.88, "PBE0-D3(BJ)": 1.88, "r²SCAN-D4": 1.97, "B2GP-PLYP-D3(BJ)": 1.85, "CCSD(T)": 1.92}, {"member": "e⁻ + SnMeF2 → SnMeF + F⁻", "ωB97M-V": 0.22, "PBE0-D3(BJ)": 0.32, "r²SCAN-D4": 0.49, "B2GP-PLYP-D3(BJ)": 0.15, "CCSD(T)": 0.21}, {"member": "e⁻ + SnMe2F2 → SnMe2F + F⁻", "ωB97M-V": 1.86, "PBE0-D3(BJ)": 1.82, "r²SCAN-D4": 1.85, "B2GP-PLYP-D3(BJ)": 1.81, "CCSD(T)": 1.94}], "agreement": {"margin": 0.05, "all methods": {"on_each_member's_sign": {"agree": 3, "disagree": 0}, "on_each_pair's_order": {"agree": 2, "disagree": 0, "too_close_to_tell": 1}}, "PBE0-D3(BJ) against ωB97M-V": {"on_each_member's_sign": {"agree": 3, "disagree": 0}, "on_each_pair's_order": {"agree": 2, "disagree": 0, "too_close_to_tell": 1}, "mean_difference": 0.02, "mean_absolute_difference_as_percent_of_the_mean_size": 3.5, "mean_absolute_difference_in_changes_between_members_as_percent_of_their_mean_size": 8.4}, "r²SCAN-D4 against ωB97M-V": {"on_each_member's_sign": {"agree": 3, "disagree": 0}, "on_each_pair's_order": {"agree": 2, "disagree": 0, "too_close_to_tell": 1}, "mean_difference": 0.117, "mean_absolute_difference_as_percent_of_the_mean_size": 9.3, "mean_absolute_difference_in_changes_between_members_as_percent_of_their_mean_size": 16.9}, "B2GP-PLYP-D3(BJ) against ωB97M-V": {"on_each_member's_sign": {"agree": 3, "disagree": 0}, "on_each_pair's_order": {"agree": 2, "disagree": 0, "too_close_to_tell": 1}, "mean_difference": -0.05, "mean_absolute_difference_as_percent_of_the_mean_size": 3.8, "mean_absolute_difference_in_changes_between_members_as_percent_of_their_mean_size": 2.4}, "CCSD(T) against ωB97M-V": {"on_each_member's_sign": {"agree": 3, "disagree": 0}, "on_each_pair's_order": {"agree": 2, "disagree": 0, "too_close_to_tell": 1}, "mean_difference": 0.0367, "mean_absolute_difference_as_percent_of_the_mean_size": 3.3, "mean_absolute_difference_in_changes_between_members_as_percent_of_their_mean_size": 5.4}}}, {"quantity": "the threshold at 0 K of dissociative ionisation, in eV", "methods_and_checks": ["A threshold is the least energy that an electron has to bring for the parts at rest, with no barrier or resonance calculated, and a negative one means that the step gives out energy. Single points in PySCF, in a triple-zeta basis with diffuse functions (quadruple zeta for CCSD(T)), on ωB97X-D3(BJ) structures, with a shared spin–orbit shift and, unless the value is vertical, zero-point energy. A member may never have been made. Each ion has the lowest form that any start reached. Other isomers weren't searched for, and may lie lower. The check that follows covers only the members that are marked as within it. On 16 measured thresholds of dissociative ionisation (of halomethanes, three hydrides and three carbonyls), ωB97M-V is off by a mean of 0.25 eV (2.1%), which passes the limit of 3% that was set beforehand, as do its trends."], "members": [{"member": "e⁻ + SnF2 → SnF⁺ + F + 2 e⁻", "ωB97M-V": 12.44, "PBE0-D3(BJ)": 12.38, "r²SCAN-D4": 12.6, "B2GP-PLYP-D3(BJ)": 12.42, "CCSD(T)": 12.5}, {"member": "e⁻ + SnMeF2 → SnMeF⁺ + F + 2 e⁻", "ωB97M-V": 12.23, "PBE0-D3(BJ)": 12.11, "r²SCAN-D4": 12.27, "B2GP-PLYP-D3(BJ)": 12.14, "CCSD(T)": 12.28}, {"member": "e⁻ + SnMe2F2 → SnMe2F⁺ + F + 2 e⁻", "ωB97M-V": 12.26, "PBE0-D3(BJ)": 12.1, "r²SCAN-D4": 12.28, "B2GP-PLYP-D3(BJ)": 12.21, "CCSD(T)": 12.37}], "agreement": {"margin": 0.05, "all methods": {"on_each_member's_sign": {"agree": 3, "disagree": 0}, "on_each_pair's_order": {"agree": 2, "disagree": 0, "too_close_to_tell": 1}}, "PBE0-D3(BJ) against ωB97M-V": {"on_each_member's_sign": {"agree": 3, "disagree": 0}, "on_each_pair's_order": {"agree": 2, "disagree": 0, "too_close_to_tell": 1}, "mean_difference": -0.113, "mean_absolute_difference_as_percent_of_the_mean_size": 0.9, "mean_absolute_difference_in_changes_between_members_as_percent_of_their_mean_size": 47.6}, "r²SCAN-D4 against ωB97M-V": {"on_each_member's_sign": {"agree": 3, "disagree": 0}, "on_each_pair's_order": {"agree": 2, "disagree": 0, "too_close_to_tell": 1}, "mean_difference": 0.0733, "mean_absolute_difference_as_percent_of_the_mean_size": 0.6, "mean_absolute_difference_in_changes_between_members_as_percent_of_their_mean_size": 66.7}, "B2GP-PLYP-D3(BJ) against ωB97M-V": {"on_each_member's_sign": {"agree": 3, "disagree": 0}, "on_each_pair's_order": {"agree": 2, "disagree": 0, "too_close_to_tell": 1}, "mean_difference": -0.0533, "mean_absolute_difference_as_percent_of_the_mean_size": 0.4, "mean_absolute_difference_in_changes_between_members_as_percent_of_their_mean_size": 33.3}, "CCSD(T) against ωB97M-V": {"on_each_member's_sign": {"agree": 3, "disagree": 0}, "on_each_pair's_order": {"agree": 2, "disagree": 0, "too_close_to_tell": 1}, "mean_difference": 0.0733, "mean_absolute_difference_as_percent_of_the_mean_size": 0.6, "mean_absolute_difference_in_changes_between_members_as_percent_of_their_mean_size": 28.6}}}, {"quantity": "the threshold at 0 K of dissociative attachment, with the electron on what remains, in eV", "methods_and_checks": ["A threshold is the least energy that an electron has to bring for the parts at rest, with no barrier or resonance calculated, and a negative one means that the step gives out energy. Single points in PySCF, in a triple-zeta basis with diffuse functions (quadruple zeta for CCSD(T)), on ωB97X-D3(BJ) structures, with a shared spin–orbit shift and, unless the value is vertical, zero-point energy. A member may never have been made. Each ion has the lowest form that any start reached. Other isomers weren't searched for, and may lie lower. Thresholds of attachment aren't checked against measurements."], "members": [{"member": "e⁻ + SnF2 → SnF⁻ + F", "ωB97M-V": 4.16, "PBE0-D3(BJ)": 3.94, "r²SCAN-D4": 4.03, "B2GP-PLYP-D3(BJ)": 4.16, "CCSD(T)": 4.15}, {"member": "e⁻ + SnMeF2 → SnMeF⁻ + F", "ωB97M-V": 2.67, "PBE0-D3(BJ)": 2.6, "r²SCAN-D4": 2.76, "B2GP-PLYP-D3(BJ)": 2.63, "CCSD(T)": 2.65}, {"member": "e⁻ + SnMe2F2 → SnMe2F⁻ + F", "ωB97M-V": 3.07, "PBE0-D3(BJ)": 3.03, "r²SCAN-D4": 3.11, "B2GP-PLYP-D3(BJ)": 3.05, "CCSD(T)": 3.11}], "agreement": {"margin": 0.05, "all methods": {"on_each_member's_sign": {"agree": 3, "disagree": 0}, "on_each_pair's_order": {"agree": 3, "disagree": 0}}, "PBE0-D3(BJ) against ωB97M-V": {"on_each_member's_sign": {"agree": 3, "disagree": 0}, "on_each_pair's_order": {"agree": 3, "disagree": 0}, "mean_difference": -0.11, "mean_absolute_difference_as_percent_of_the_mean_size": 3.3, "mean_absolute_difference_in_changes_between_members_as_percent_of_their_mean_size": 12.1}, "r²SCAN-D4 against ωB97M-V": {"on_each_member's_sign": {"agree": 3, "disagree": 0}, "on_each_pair's_order": {"agree": 3, "disagree": 0}, "mean_difference": 0.0, "mean_absolute_difference_as_percent_of_the_mean_size": 2.6, "mean_absolute_difference_in_changes_between_members_as_percent_of_their_mean_size": 14.8}, "B2GP-PLYP-D3(BJ) against ωB97M-V": {"on_each_member's_sign": {"agree": 3, "disagree": 0}, "on_each_pair's_order": {"agree": 3, "disagree": 0}, "mean_difference": -0.02, "mean_absolute_difference_as_percent_of_the_mean_size": 0.6, "mean_absolute_difference_in_changes_between_members_as_percent_of_their_mean_size": 2.7}, "CCSD(T) against ωB97M-V": {"on_each_member's_sign": {"agree": 3, "disagree": 0}, "on_each_pair's_order": {"agree": 3, "disagree": 0}, "mean_difference": 0.00333, "mean_absolute_difference_as_percent_of_the_mean_size": 0.7, "mean_absolute_difference_in_changes_between_members_as_percent_of_their_mean_size": 4.0}}}]}